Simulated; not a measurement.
{"formula": "SrPmAgS3", "space_group": "P2_1/m", "property": "relaxed structure and formation energy", "method": {"name": "r²SCAN", "program": "our DFT code", "known_error": "On compounds of trivalent lanthanides with 4f in the core in our tests, it missed measured volumes by 1.5% and five formation enthalpies by 0.1 eV per atom on average. Its competing phases and elements may have used any of our builds. Put on one zero, their energies agreed within 0.13 meV per atom in nine of ten, but about one magnetic run in fifty ended in another state."}, "notes": ["A learned potential took the relaxation's first steps, and DFT finished it. No distortion of lower symmetry was looked for, except any that an order of spins or orbitals brings, so the crystal may be unstable against one.", "The hull is built from a list of measured and predicted phases of these elements, in the same method. Most of those were relaxed by a learned potential and then loosely by DFT, which in a few left the potential's cell as it was.", "The density takes Pm's mass number as 145.", "A label such as S1 counts that element's sites, in the structure's order.", "Our list of phases has no other structure of this formula, so none was compared.", "Pm is calculated as trivalent, with its 4f electrons held in the core, so their moment and levels are left out. Its PAW file is pslibrary's, regenerated with an added f projector that was set by agreement with VASP.", "Holding 4f in the core leaves false steps in formation energy from one lanthanide to the next. The energy above the hull mostly cancels these steps. A frozen 4f shell overstates the lanthanides' contraction. In our r²SCAN tests against measured cells, insulators' volumes were typically 2% too large with Pr or Nd and 1 to 2% too small with Dy to Tm, against 0.5% too large with Y, La or Lu.", "Promethium has no stable isotope, so this crystal is radioactive.", "r²SCAN puts Cu's and Ag's filled d levels too high, so such a compound's gap is typically 0.6 to 1.1 eV too narrow, and can close."], "values": {"formation_energy_eV_per_atom": -1.84, "energy_above_hull_meV_per_atom": 12, "band_gap_eV": 1.35, "gap_is_direct": false, "least_direct_gap_eV": 1.36, "density_g_per_cm3": 4.87, "volume_Å3_per_atom": 24.79, "magnetic_order_without_4f_moments": "none", "dimensions_of_bonding": 3, "is_polar": false, "nearest_neighbours_Å": {"Ag–S": 2.53, "Pm–S": 2.84, "Sr–S": 3.06}, "neighbours": {"Ag": "4 S (1 at 2.53, 2 at 2.58 and 1 at 2.76 Å), 2 Ag at 2.80 Å and 2 Pm at 3.29 Å [AgS₄ tetrahedron, angles 94 to 117°]", "Sr": "7 S at 3.06 to 3.16 Å", "Pm": "6 S (3 at 2.84 and 3 at 2.86 Å) and 2 Ag at 3.29 Å [PmS₆ octahedron, angles 85 to 96°]", "S1": "1 Ag at 2.53 Å, 2 Pm at 2.86 Å and 3 Sr (1 at 3.15 and 2 at 3.16 Å)", "S2": "3 Pm (2 at 2.84 and 1 at 2.86 Å) and 2 Sr at 3.06 Å", "S3": "3 Ag (2 at 2.58 and 1 at 2.76 Å), 1 Pm at 2.84 Å and 2 Sr at 3.13 Å"}, "shortest_distances_of_other_pairs_Å": {"Ag–Sr": 3.44}, "lowest_mixture_of_other_formulas": [{"formula": "Pm2S3", "space_group": "Pnma", "share_of_atoms": 0.417, "formation_energy_eV_per_atom": -2.397, "structure_is_by_analogy": true}, {"formula": "SrS", "space_group": "Fm-3m", "share_of_atoms": 0.333, "formation_energy_eV_per_atom": -2.464, "structure_is_from": "the Materials Project"}, {"formula": "Ag2S", "space_group": "Cmcm", "share_of_atoms": 0.25, "formation_energy_eV_per_atom": -0.125, "structure_is_from": "the Materials Project"}], "energy_above_that_mixture_meV_per_atom": 12}, "structure": {"cell": {"a": 8.375, "b": 4.079, "c": 8.947, "beta": 103.26}, "sites": [["Ag", "2e", 0.0941, 0.25, 0.0844], ["Sr", "2e", 0.1907, 0.25, 0.731], ["Pm", "2e", 0.6718, 0.25, 0.6707], ["S", "2e", 0.1026, 0.25, 0.3692], ["S", "2e", 0.5664, 0.25, 0.3434], ["S", "2e", 0.7563, 0.25, 0.9962]], "relaxed_in": "r²SCAN", "before_relaxation": {"source": "a calculated one from the Alexandria database", "space_group": "P2_1/m", "cell": {"a": 8.384, "b": 4.09, "c": 8.98, "beta": 103.07}, "sites": [["Ag", "2e", 0.0955, 0.25, 0.0865], ["Sr", "2e", 0.1901, 0.25, 0.7316], ["Pm", "2e", 0.6714, 0.25, 0.6697], ["S", "2e", 0.1033, 0.25, 0.3707], ["S", "2e", 0.5665, 0.25, 0.3436], ["S", "2e", 0.7548, 0.25, 0.9952]]}}, "notes_on_the_results": {"notes": ["Through its 4 S, Ag shares edges with 2 Ag, 3 Sr and 2 Pm, and corners with 2 Ag (Ag–S–Ag 104°), 3 Sr and 1 Pm. Through its 7 S, Sr shares faces with 2 Sr, edges with 3 Ag, 2 Sr and 4 Pm, and corners with 3 Ag and 6 Pm. Through its 6 S, Pm shares edges with 2 Ag, 4 Sr and 4 Pm, and corners with 1 Ag and 6 Sr.", "The formation energy is relative to fcc Ag, fcc Sr (ferromagnetic in r²SCAN, unlike the real metal; the moments lower that metal by about 8 meV per Sr atom), double hcp Pm and orthorhombic S₈.", "No moments survive from a start with parallel spins.", "The band gap is indirect, from Γ to the zone-boundary point k = (0, 0, 0.5). The least direct gap lies at the zone-boundary point k = (0, 0, 0.5). Here k is in the reciprocal axes of the conventional cell."]}, "run_times": {"relaxation_and_ground_state": ["The learned potential PET-OMat, first guess at the structure, which DFT may not use (12 atoms): 8 s on 4 vCPUs (Intel Xeon).", "Our DFT code, r²SCAN single point, 2 runs (12 atoms): 30 s (36 k-points, spin-polarised) and 31 s (144 k-points) on 4 vCPUs (Intel Xeon).", "Our DFT code, r²SCAN relaxation (12 atoms, 36 k-points, 6 steps): 17 s on 4 vCPUs (Intel Xeon).", "Our DFT code, r²SCAN single point with band energies (12 atoms, 36 k-points, bands at 93 k-points): 13 s on 16 vCPUs (Intel Xeon).", "Our DFT code, r²SCAN single point with band energies (12 atoms, 36 k-points, bands at 22 k-points): 21 s on 4 vCPUs (Intel Xeon).", "Together these used 11 vCPU-minutes."]}}